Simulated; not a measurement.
{"formula": "C13H14N2O3", "space_group": "P-1", "property": "Bader charges", "method": {"name": "r²SCAN+rVV10, with Bader's analysis of the density", "program": "our DFT code", "known_error": "In our tests on over 100 crystals, our DFT code's and VASP's mean charges of an element differed by 0.01 e in the median, and by about 0.3 e at most, in perchlorates, where our DFT code's match a calculation with all the electrons."}, "notes": ["Sites are numbered by element in the order of the structure's list, and are given only where an element's atoms differ by 0.05 e or more.", "A Bader charge is not an oxidation state: in a salt it's usually smaller, and in an alloy it also counts how the atoms share the space.", "Our own script averages the atoms' charges, and gives any maximum of the density on a bond between two like atoms of a non-metal or metalloid to those atoms.", "The remaining notes are on the crystal's structure and ground state.", "In a crystal of molecules, the gap in r²SCAN+rVV10 was typically 35 to 45% narrower than by G₀W₀ in our tests."], "values": {"mean_charges_e": {"C": 0.38, "H": 0.09, "O": -1.18, "N": -1.34}, "charges_of_unlike_sites_e": {"C1": 1.59, "C2": 0.54, "C3": 0.0, "C4": 0.92, "C5": -0.03, "C6": 0.14, "C7": 0.43, "C8": -0.01, "C9": -0.02, "C10": 0.45, "C11": 0.58, "C12": 0.38, "C13": 0.0, "H1": 0.07, "H2": 0.08, "H3": 0.04, "H4": 0.05, "H5": 0.03, "H6": 0.16, "H7": 0.09, "H8": 0.04, "H9": 0.05, "H10": 0.03, "H11": 0.49, "H12": 0.07, "H13": 0.03, "H14": 0.04, "O1": -1.25, "O2": -1.15, "O3": -1.16}, "mean_basin_volumes_Å3": {"C": 9.1, "H": 6.1, "O": 15.1, "N": 17.6}}, "structure": {"cell": {"a": 4.199, "b": 10.472, "c": 13.524, "alpha": 75.1, "beta": 88.41, "gamma": 86.87}, "sites": [["C", "2i", 0.0148, 0.2447, 0.3146], ["C", "2i", 0.0256, 0.7639, 0.0953], ["C", "2i", 0.0626, 0.2499, 0.8022], ["C", "2i", 0.0612, 0.6665, 0.5331], ["C", "2i", 0.073, 0.3271, 0.9555], ["C", "2i", 0.0897, 0.3383, 0.372], ["C", "2i", 0.253, 0.9473, 0.6875], ["C", "2i", 0.2551, 0.3498, 0.7514], ["C", "2i", 0.2608, 0.4289, 0.9034], ["C", "2i", 0.2743, 0.8888, 0.9451], ["C", "2i", 0.2946, 0.4397, 0.3329], ["C", "2i", 0.3583, 0.4397, 0.8027], ["C", "2i", 0.4227, 0.0551, 0.6131], ["H", "2i", 0.0252, 0.8181, 0.2378], ["H", "2i", 0.0093, 0.3188, 0.0349], ["H", "2i", 0.0315, 0.9842, 0.7168], ["H", "2i", 0.0528, 0.9017, 0.9024], ["H", "2i", 0.2709, 0.104, 0.5489], ["H", "2i", 0.3342, 0.5093, 0.3779], ["H", "2i", 0.3208, 0.3568, 0.6722], ["H", "2i", 0.3359, 0.5006, 0.9422], ["H", "2i", 0.4023, 0.8972, 0.7521], ["H", "2i", 0.4206, 0.8063, 0.9293], ["H", "2i", 0.3839, 0.3937, 0.2014], ["H", "2i", 0.4054, 0.9789, 0.9228], ["H", "2i", 0.3591, 0.9831, 0.4171], ["H", "2i", 0.4865, 0.1299, 0.6513], ["O", "2i", 0.1144, 0.2503, 0.227], ["O", "2i", 0.1741, 0.8497, 0.634], ["O", "2i", 0.2087, 0.8666, 0.0519], ["N", "2i", 0.1902, 0.6683, 0.4557], ["N", "2i", 0.4412, 0.458, 0.2428]], "relaxed_in": "r²SCAN+rVV10", "starting_structure": "a measured one from the Crystallography Open Database"}, "ground_state": {"method": "r²SCAN+rVV10", "program": "our DFT code", "energy_above_hull_meV_per_atom": 220, "magnetic_order": "none"}, "notes_on_the_results": {"notes": ["The remaining notes are on the crystal's structure and ground state.", "Its volume ends 9% smaller than in the measured structure from which it began. The calculation leaves out thermal and zero-point expansion."]}, "run_times": {"this_property": ["Our DFT code, r²SCAN+rVV10 single point with Bader charges (64 atoms, 80 k-points): 39 s on 16 vCPUs (Intel Xeon)."]}}